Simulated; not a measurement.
{"formula": "Cr4O(PO4)2", "space_group": "P2_1/c", "property": "effective masses", "method": {"name": "r²SCAN+U without spin–orbit coupling or phonons, as the bare bands' conductivity masses, averaged over each edge's carriers at 300 K", "program": "The DFT code and BoltzTraP2 26.3.1"}, "notes": ["A carrier's mass is the harmonic mean over directions.", "The distance to the next band is the least at one k-point, among the states within 0.1 eV of the edge.", "The moments are held in their order, which a real crystal may have lost at 300 K. Another order, even of nearly the same energy, can halve or double a heavy mass.", "Values are capped at 50 mₑ. A heavier mass is only rough, and the interpolation's noise can make it far too light.", "These masses can depend strongly on the U, and with the same U two codes differed by a quarter in one of our tests. Real carriers in such a crystal may hop as small polarons, which are left out.", "Coordinates of k are in the reciprocal axes of the conventional cell.", "The remaining notes are on the crystal's structure and ground state.", "In our tests on oxides, the gap in r²SCAN with a U missed measured ones by 0.5 eV on average, and was about as often too wide as too narrow.", "r²SCAN+U can choose the wrong magnetic order, or give one to a crystal that really has none."], "caution": "Some of these results are doubtful; see the notes after them.", "structure": {"cell": {"a": 6.38, "b": 11.951, "c": 9.461, "beta": 105.73}, "sites": [["Cr", "4e", 0.0413, 0.1369, 0.3162], ["Cr", "4e", 0.2838, 0.1104, 0.7537], ["Cr", "4e", 0.311, 0.5997, 0.453], ["Cr", "4e", 0.4176, 0.6116, 0.1005], ["P", "4e", 0.2144, 0.1787, 0.0863], ["P", "4e", 0.2546, 0.6197, 0.8055], ["O", "4e", 0.0192, 0.1062, 0.1003], ["O", "4e", 0.0193, 0.6475, 0.7305], ["O", "4e", 0.1436, 0.2075, 0.5182], ["O", "4e", 0.2527, 0.5571, 0.2368], ["O", "4e", 0.275, 0.5151, 0.908], ["O", "4e", 0.3313, 0.2043, 0.2546], ["O", "4e", 0.3578, 0.1096, 0.0146], ["O", "4e", 0.3712, 0.7101, 0.9153], ["O", "4e", 0.3801, 0.6025, 0.6874]], "relaxed_in": "r²SCAN+U (U = 1 eV on Cr)", "starting_structure": "a calculated one from the Materials Project"}, "values": {"electron_mass_mₑ": 44, "electron_masses_by_direction_mₑ": {"at 14° from [101]": 23, "along b": "over 50", "at 9° from [10−1]": "over 50"}, "electron_density_of_states_mass_mₑ": 18, "effective_density_of_conduction_states_at_300_K_per_cm3": 1.8e+21, "conduction_bottom_at": "zone-boundary point k = (0.5, 0, 0)", "distance_to_the_next_conduction_band_of_its_spin_eV": 0.0, "hole_mass_mₑ": 44, "hole_masses_by_direction_mₑ": {"at 13° from [10−1]": 22, "at 10° from [101]": 47, "along b": "over 50"}, "hole_density_of_states_mass_mₑ": 14, "effective_density_of_valence_states_at_300_K_per_cm3": 1.3e+21, "valence_top_at": "zone-boundary point k = (0.5, 0, 0)", "distance_to_the_next_valence_band_of_its_spin_eV": 0.0}, "ground_state": {"method": "r²SCAN+U", "program": "dft", "energy_above_hull_meV_per_atom": 138, "magnetic_order": "antiferromagnetic"}, "notes_on_the_results": {"notes": ["Electrons, whose edge lies at the zone-boundary point k = (0.5, 0, 0): 23.2 mₑ at 14° from [101], 79 along b and 82 at 9° from [10−1], with a harmonic mean of 44.1. Their density-of-states mass, with all bands and valleys, is 17.5 mₑ. At the edge's own wavevector, the next band of its spin lies 0.10 eV higher. Among the states within 0.1 eV of the edge, that vertical distance falls to zero.", "Holes, whose edge lies at the zone-boundary point k = (0.5, 0, 0): 22.0 mₑ at 13° from [10−1], 47.3 at 10° from [101] and 620 along b, with a harmonic mean of 44.0. Their density-of-states mass, with all bands and valleys, is 14.0 mₑ. At the edge's own wavevector, the next band of its spin lies 0.05 eV lower. Among the states within 0.1 eV of the edge, that vertical distance falls to zero.", "The gap of these bands, 1.71 eV, is well under HSE06's, 3.49, but HSE06 can overstate the gaps of such compounds, so either may be the nearer."], "on_the_method": {"known_error": "We have no test on magnets or on bands as narrow as its electrons' and holes', whose masses depend strongly on the functional and the U, and whose real carriers often hop as small polarons."}}, "run_times": {"this_property": ["r²SCAN+U single point with band energies, 4 runs (60 atoms, 72 k-points, spin-polarised): from 4.6 min (bands at 32 k-points) to 28 min (bands at 320 k-points) on 16 vCPUs, summing to 48 min.", "BoltzTraP2, band interpolation and Boltzmann transport (60 atoms, 28 bands, 85 irreducible k-points): 7 s on 4 vCPUs (Intel Xeon).", "Together these used 13 vCPU-hours."]}}